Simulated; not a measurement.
{"formula": "LiCoO2", "space_group": "R-3m", "property": "an insulator's band gap by Slater's half-occupation idea, a semilocal stand-in for GW", "method": {"name": "the DFT-1/2 method, starting from the crystal as relaxed in r²SCAN+U (U = 2.3 eV on Co)", "program": "VASP 6.6.1; Quantum ESPRESSO 7.5 for the free atoms' tabulated potentials", "run_in": "PBEsol-1/2", "in_general": "Ferreira, Marques and Teles's method (2008) adds to PBEsol the change in an atom's potential on losing half an electron, cut off to give the widest gap. It is self-consistent, without spin–orbit coupling. Quantum ESPRESSO's atomic code gives that change in the potential, and VASP the levels. Our own scripts trim the change, add it to the PAW data, choose the shells and radii, and find the band edges.", "caveats": ["Its base functional and its rule for d shells were kept here partly because the alternatives overshot measured gaps further, and this crystal may have been among those compared."]}, "caution": "Some of these results are doubtful; see the notes after them.", "values": {"band_gap_in_PBEsol-1/2_in_eV": 1.25, "excess_of_the_least_direct_gap_over_the_band_gap_in_PBEsol-1/2_in_eV": 0.01}, "structure": {"cell": {"a": 2.807, "c": 14.002}, "sites": [["Li", "3a", 0, 0, 0], ["Co", "3b", 0, 0, 0.5], ["O", "6c", 0, 0, 0.2398]], "relaxed_in": "r²SCAN+U (U = 2.3 eV on Co)", "starting_structure": "a measured one from the Crystallography Open Database"}, "notes_on_the_results": {"notes": ["Band gap in PBEsol-1/2, by VASP, on the structure that r²SCAN+U gave: 1.25 eV, indirect, from a point near k = (0.22, 0, 1.22) to a point near k = (0.27, 0, 1.15). At their nearest, the two edges' k-points lie 0.13 Å⁻¹ apart. The least direct gap is 1.26 eV, at a point near k = (0.25, 0, 1.14). Here k is in the reciprocal axes of the conventional cell.", "In plain PBEsol, the valence top's projection on the atoms' orbitals is 77% Co d and 22% O p. O 2p came to hold a quarter of it once another shell had been corrected. Half an electron was taken from each of Co 3d and O 2p.", "The radii were scanned on a coarser k-mesh, where plain PBEsol gives a gap of 0.98 eV. With Co 3d's potential cut off at 1.36, 1.59 and 1.86 Å, the gap is 1.20, 1.25 and 1.21 eV, against 1.06 without it, so 1.59 Å was taken. With O 2p's potential cut off at 0.94, 1.09 and 1.28 Å, the gap is 1.23, 1.25 and 1.22 eV, against 1.14 without it, so 1.09 Å was taken.", "With the correction, the projection is 79% Co d and 20% O p at the valence top, and 75% Co d and 20% O p at the conduction bottom. Both edges have much Co d in them. The correction lowers all of a shell's orbitals alike, so the method is unreliable for such a gap.", "Band gap in r²SCAN+U itself, by our DFT code in the ground state: 2.86 eV, indirect, from a point near k = (0.16, 0.01, 1.37) to a point near k = (0.27, 0, 1.14)."], "on_the_method": {"caveats": ["With the correction, the projection is 79% Co d and 20% O p at the valence top, and 75% Co d and 20% O p at the conduction bottom. Both edges have much Co d in them. The correction lowers all of a shell's orbitals alike, so the method is unreliable for such a gap."]}}, "run_times": {"this_calculation": ["VASP, PBEsol-1/2 ground state and band-edge search, with the coarser runs that choose the correction (4 atoms, 256 k-points): 1.7 min on 16 vCPUs (Intel Xeon)."]}}